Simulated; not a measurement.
{"formula": "Cs2AcNp3O12", "space_group": "C2/m", "property": "relaxed structure and formation energy", "method": {"name": "r²SCAN+U (U = 1 eV on Np)", "program": "dft", "known_error": "On 18 oxides and halides of Np and Pu in our tests, each left out of the fit of its elements' energies, it missed measured formation enthalpies by 0.04 eV per atom on average, but, partly against estimated enthalpies, it put some halides 0.05 to 0.27 too low."}, "notes": ["A learned potential took the relaxation's first steps, and DFT finished it. No distortion of lower symmetry was looked for, except any that an order of spins or orbitals brings, so the crystal may be unstable against one.", "The values with spin–orbit coupling rest on a further run, with no atom moved and the spins started along c. All the others leave it out.", "The hull is built from a list of measured and predicted phases of these elements, in the same method. Most of those were relaxed by a learned potential and then loosely by DFT, which in a few left the potential's cell as it was.", "The energies of the metals with a U, and of O₂, F₂ and Cl₂, each have a shift that is fitted to measured formation enthalpies.", "A label such as Np1 counts that element's sites, in the structure's order.", "The formation energy is relative to bcc Cs, fcc Ac, Np's fitted energy and O₂'s fitted energy.", "The moments on neptunium are the spins alone, without the orbital moment, which opposes the spin and is usually as large or larger. The real moments on neptunium, and their order, may be quite different, or they may vanish.", "Actinium and neptunium have no stable isotopes, so this crystal is radioactive.", "The formation energy isn't corrected for spin–orbit coupling.", "In our tests on NpO₂ and PuO₂, the gap in r²SCAN+U was 0.9 to 1.4 eV too narrow (against the measured gaps in McCleskey et al., J. Appl. Phys. 113, 013515, 2013).", "With spin–orbit coupling a gap in r²SCAN+U is usually too narrow, so it needn't be nearer the real one than the gap without.", "r²SCAN+U can choose the wrong magnetic order, or give one to a crystal that really has none.", "With a U, an order of the f orbitals can distort a crystal far more than it really does."], "caution": "Some of these results are doubtful; see the notes after them.", "structure": {"cell": {"a": 12.815, "b": 8.018, "c": 7.229, "beta": 119.44}, "sites": [["Cs", "4i", 0.3907, 0, 0.6311], ["Ac", "2a", 0, 0, 0], ["Np", "2c", 0, 0, 0.5], ["Np", "4e", 0.25, 0.25, 0], ["O", "4i", 0.1343, 0, 0.477], ["O", "4i", 0.3111, 0, 0.0164], ["O", "8j", 0.0656, 0.1758, 0.7532], ["O", "8j", 0.1907, 0.1931, 0.1832]], "relaxed_in": "r²SCAN+U (U = 1 eV on Np)", "before_relaxation": {"source": "a calculated one from the Alexandria database", "space_group": "R-3m", "cell": {"a": 8.161, "c": 18.685}, "sites": [["Cs", "6c", 0, 0, 0.3823], ["Ac", "3a", 0, 0, 0], ["Np", "9d", 0.5, 0, 0.5], ["O", "18h", 0.1237, 0.8763, 0.1676], ["O", "18h", 0.1588, 0.8412, 0.9368]]}}, "values": {"formation_energy_eV_per_atom": -2.915, "energy_above_hull_meV_per_atom": 0, "band_gap_eV": 1.41, "gap_is_direct": false, "least_direct_gap_eV": 1.42, "density_g_per_cm3": 7.17, "volume_Å3_per_atom": 17.97, "magnetic_order": "antiferromagnetic", "kind_of_order_is_decided_in_this_method": true, "net_moment_μB_per_formula_unit": 0.0, "band_gap_with_spin_orbit_eV": 1.04, "dimensions_of_bonding": 3, "is_polar": false, "nearest_neighbours_Å": {"Np–O": 1.81, "Ac–O": 2.63, "Cs–O": 2.91}, "neighbours": {"Cs": "9 O at 2.91 to 3.40 Å [5 more O at 4.04 to 4.07 Å]", "Ac": "10 O (4 at 2.63, 4 at 2.71 and 2 at 3.00 Å)", "Np1": "6 O (2 at 1.81 and 4 at 2.13 Å, the nearest two 180° apart) [NpO₆ octahedron, uneven bonds, angles 83 to 97°]", "Np2": "6 O (2 at 1.88, 2 at 2.13 and 2 at 2.23 Å, the nearest two 180° apart) [NpO₆ octahedron, uneven bonds, angles 82 to 98°]", "O1": "1 Np at 1.81 Å, 1 Cs at 2.91 Å and 1 Ac at 3.00 Å", "O2": "2 Np at 2.13 Å (140° apart) and 2 Cs at 3.39 and 3.40 Å", "O3": "2 Np at 2.13 and 2.23 Å (133° apart), 1 Ac at 2.71 Å and 1 Cs at 3.26 Å", "O4": "1 Np at 1.88 Å, 1 Ac at 2.63 Å and 2 Cs at 3.21 and 3.36 Å"}, "shortest_distances_of_other_pairs_Å": {"Ac–Np": 3.61, "Np–Np": 4.0}, "lowest_mixture_of_other_formulas": [{"formula": "CsNpO4", "space_group": "P2_1/c", "share_of_atoms": 0.667, "formation_energy_eV_per_atom": -2.544, "structure_is_by_analogy": true}, {"formula": "AcNpO4", "space_group": "C2/c", "share_of_atoms": 0.333, "formation_energy_eV_per_atom": -3.576, "structure_is_from": "our own calculations"}], "energy_above_that_mixture_meV_per_atom": -27}, "notes_on_the_results": {"notes": ["The crystal's relaxation moved far from the starting structure.", "The crystal's relaxation began in space group R-3m with 18 atoms in the primitive cell, and didn't keep that symmetry.", "Through its 10 O, Ac shares faces with 2 Np, and edges with 4 Np. Through its 6 O, Np1 shares faces with 2 Ac, and corners with 4 Np (Np–O–Np 133°). Through its 6 O, Np2 shares edges with 2 Ac, and corners with 4 Np (Np–O–Np 133 to 140°). That count leaves out Cs.", "No other structure of this formula was found to lie lower.", "Occupations of the f shells' natural orbitals, out of 1 for each spin, with U = 1 eV on Np: Np2, majority 1.00, 0.54, 0.31, 0.24, 0.16, 0.15, 0.09 and minority 0.46, 0.22, 0.19, 0.14, 0.13, 0.09, 0.00; Np1, 0.59, 0.32, 0.31, 0.25, 0.21, 0.14, 0.01 in both spins. These 5f orbitals are found without spin–orbit coupling, which would mix them, so the real states are combinations of them.", "The electrons with a U may settle in several states, and this is the lowest that a search found in this cell. The orbitals with a U have less symmetry than the starting structure, and the atoms were free to follow.", "The band gap is indirect, from the zone-boundary point k = (0, 0, 0.5) to the zone-boundary point k = (1, 0, −0.5). The least direct gap lies at Γ. Here k is in the reciprocal axes of the conventional cell."]}, "run_times": {"relaxation_and_ground_state": ["The learned potential PET-OMat, first guess at the structure, which DFT may not use (18 atoms): 9 s on 4 vCPUs (AMD EPYC).", "r²SCAN+U single point, 11 runs (18 atoms): from 46 s (30 k-points, light settings) to 2.2 min (3×3×3 k-mesh, spin-polarised) on 4 vCPUs (Intel Xeon), summing to 17 min.", "r²SCAN+U single point, 24 runs (spin-polarised): from 20 s (18 atoms, 98 k-points, light settings) to 6.0 min (36 atoms, 49 k-points, light settings) on 16 vCPUs, summing to 51 min.", "r²SCAN+U search for the lowest filling of the orbitals, 3 runs (18 atoms, 2×2×2 k-mesh, spin-polarised, light settings): 63 s to 11 min each on 4 vCPUs, summing to 13 min.", "r²SCAN+U relaxation, 4 runs (18 atoms, spin-polarised): from 71 s (30 k-points, 2 steps) to 8.1 min (3×3×3 k-mesh, 20 steps) on 16 vCPUs, summing to 18 min.", "r²SCAN+U single point with band energies, 3 runs (18 atoms, spin-polarised): from 52 s (24 k-points, bands at 15 k-points) to 4.2 min (5×5×5 k-mesh, bands at 125 k-points) on 16 vCPUs (Intel Xeon), summing to 7.8 min.", "r²SCAN+U+SOC single point with band energies, 2 runs (18 atoms, 24 k-points): 6.2 min (bands at 15 k-points) and 28 min (with a search for the band edges over many further k-points) on 16 vCPUs (Intel Xeon).", "Together these used 32 vCPU-hours."]}}